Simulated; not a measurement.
{"layers_of": "CN", "formula": "CN", "series": "Only the coverage changes.", "face": "NiSi(010)", "about": "Part of a network of reactions for the thermal atomic layer deposition of NiSi on itself. The slab was cut from the crystal at rev-vdW-DF2's lattice (a = 5.156, b = 3.364, c = 5.600 Å), and is 6.7 Å thick, with its lowest 40% of atoms held and Ni and Si outermost. In rev-vdW-DF2 its surface energy is 16% above that of the lowest face that was tried, (111), at chemical potentials midway between those of the film's equilibria with its two neighbouring solids. In rev-vdW-DF2's tests of this slab with Cl, CO and an adatom, a finer k-mesh than the energies' moved an energy of adsorption by up to 0.01 eV (0.9%), a wider cell (where the site was the same) by 0.05 eV (3.9%), and more held layers by 0.03 eV (2.3%), where the percentages are of those energies' mean size. Large adsorbates in the wide cell also shift the top atoms sideways, by up to 0.5 Å, which those tests don't cover. ", "method": "Plane-wave PAW DFT in our DFT code. rev-vdW-DF2 made the structures and vibrations, from starts that learned potentials proposed, and r²SCAN+rVV10, optB88-vdW and RPBE are single points on those structures. optB88-vdW is close kin to rev-vdW-DF2, so their agreement shows little. RPBE has no dispersion, so it binds large fragments too weakly, to the slab and to each other. A star marks what is adsorbed. Energies are electronic, with no zero-point energy unless they say so. PET-MAD ran with D3 dispersion. The slab is Ni40Si40, with its lowest 32 atoms held, in a cell of 1.16 nm² by 25 Å, with a dipole correction. Its k-mesh is 2×2 shifted for structures and 3×3 shifted for energies, which are extrapolated from a Gaussian smearing of 0.2 eV. Each energy had a search for lower electronic states. rev-vdW-DF2's also tested for a magnet, and the other methods have spin only where it found one. Each layer is the lowest that was found with every copy whole and touching the slab, and with no atom of the slab over about 1.8 Å from its site. It has to repeat with the cell, so an order that doesn't fit is missed. Copies may not come within bonding distance, of about 1.25 single bonds, except by metal, Si or B atoms, or as bare P. Nothing here tests a layer against breaking up, or against a compound of the film.", "known_errors": ["Against 9 binding energies of H, O and small molecules on Ru, Rh and Ir, derived from measurements, the mean absolute error was 0.33 eV (29% of the mean size) in rev-vdW-DF2, 0.49 (43%) in r²SCAN+rVV10, 0.33 (29%) in optB88-vdW and 0.29 (25%) in RPBE. In rev-vdW-DF2, all of them were too strong. RPBE's error is mostly that of NH₃ and two alkanes, which it binds too weakly or not at all. In rev-vdW-DF2, 7 differences between them of over 0.2 eV (0.61 on average) were 25% off, and 100% had the right sign. So rev-vdW-DF2 missed our pass mark (0.2 eV and 25%, with differences under 50% off and 85% right in sign). Trends between faces are barely tested. No measured case had a halogen, a precursor or a large ligand, or was on Mo or a compound.", "Against the 7 densest layers seen in vacuum on Ru and Rh, the mean absolute error was 0.10 of a layer (17% of the mean size) in rev-vdW-DF2, 0.14 (23%) in r²SCAN+rVV10, 0.10 (17%) in optB88-vdW and 0.08 (14%) in RPBE. Ours end where one more molecule binds by under 30 kT, partly at assumed temperatures, and Cl's and Br's were 56% and 31% too dense in rev-vdW-DF2, though slow sticking may limit the measured ones. Against 2 measured falls of binding with coverage on Ru, the mean absolute error was 0.18 eV (41% of the mean size) in rev-vdW-DF2, 0.15 (34%) in r²SCAN+rVV10, 0.18 (40%) in optB88-vdW and 0.07 (16%) in RPBE. So rev-vdW-DF2 met our pass mark (20% in the layers, and 0.2 eV and 50% in the falls). No measured case was of a large ligand, or on Mo or a compound.", "For 42 random fragments and faces, a search twice as long from another seed differed by 0.010 eV a copy on average over 216 counts (4% of their mean change with coverage), and 0.24 at worst, where no atom of the slab had moved by over 0.8 Å. Where one had, it was 0.037 eV a copy on average over 69 counts (11% of their mean change with coverage), and 0.23 at worst.", "In 54 random cases with no spin in the narrower cells, VASP's r²SCAN+rVV10 gave the changes in a copy's mean energy with coverage within 0.011 eV of this program's on average (2.4% of their mean size), and 0.05 eV at worst."], "search": "At each count the learned potential PET-MAD began 64 to 96 relaxations, of ordered and random arrangements and of changes to the lowest. Another learned potential also ranked the lowest, with short anneals. DFT relaxed up to 4 of each count, and a lower one may exist.", "reaction": "CH4(g) + NH3(g) → CN* + 3.5 H2(g)", "how_to_read": "A further copy's energy is the mean for those added since the row before. Structures have z from the clean slab's highest atom. Only the last listed copy vibrates, with everything else still, and it needn't be a typical one.", "clean_face_in_rev-vdW-DF2": {"sides_Å": [[11.2, 0.0], [-5.6, 10.31]], "repeats_of_its_smallest_cell": 4, "work_function_eV": 5.01, "highest_atoms_Å": "Si 0.46 4.22 -1.63; Si 6.07 4.22 -1.63; Si 0.46 9.38 -1.63; Si 6.07 9.37 -1.63; Si 2.33 1.64 -1.63; Si 7.93 1.64 -1.63; Si 2.33 6.80 -1.62; Si -3.27 6.80 -1.63; Ni 4.52 2.54 -1.64; Ni -1.08 2.54 -1.64; Ni 4.52 7.70 -1.64; Ni -1.08 7.70 -1.64; Ni 3.88 5.13 -1.64; Ni -1.72 5.12 -1.64; Ni 3.88 10.28 -1.64; Ni -1.72 10.28 -1.65; Si 5.20 0.91 -0.01; Si -0.39 0.91 -0.01; Si 5.21 6.07 -0.01; Si -0.39 6.07 -0.01; Si 3.19 3.49 0.00; Si 8.79 3.49 0.00; Si 3.19 8.65 0.00; Si -2.41 8.65 0.00; Ni 1.06 2.65 -0.09; Ni 6.66 2.65 -0.09; Ni 1.06 7.81 -0.09; Ni 6.66 7.81 -0.09; Ni 1.74 0.07 -0.09; Ni 7.34 0.07 -0.09; Ni 1.74 5.23 -0.09; Ni 7.34 5.23 -0.09"}, "layers": [{"copies": 1, "per_nm²": 0.9, "each_further_copy_eV": {"rev-vdW-DF2": 2.06, "r²SCAN+rVV10": 2.22, "optB88-vdW": 1.97, "RPBE": 2.62, "range": "0.65 eV, 29% of their mean size (0.25 eV without RPBE)", "signs": "agree"}, "in_rev-vdW-DF2": {"copies_by_their_bonds": {"C to 1 Ni; N to 1 Si": 1}, "bonds_to_the_slab_Å": {"C–Ni": "1.82", "N–Si": "1.83"}, "mean_bader_charge_e": -0.95, "work_function_eV": 5.1, "largest_move_of_a_slab_atom_Å": 0.21, "the_last_copy's_wavenumbers_cm-1": "154 331 364 376 499 1795", "structure_Å": "C 5.27 8.17 1.26; N 4.13 8.45 1.54"}}, {"copies": 4, "per_nm²": 3.5, "mean_of_all_copies_eV": {"rev-vdW-DF2": 2.06, "r²SCAN+rVV10": 2.23, "optB88-vdW": 1.95, "RPBE": 2.64}, "in_rev-vdW-DF2": {"copies_by_their_bonds": {"C to 1 Ni; N to 1 Si": 4}, "bonds_to_the_slab_Å": {"C–Ni": "1.79 to 1.83", "N–Si": "1.81 to 1.83"}, "to_the_nearest_other_copy_Å": "2.97", "mean_bader_charge_e": -0.96, "work_function_eV": 5.31, "largest_move_of_a_slab_atom_Å": 0.82, "the_last_copy's_wavenumbers_cm-1": "149 316 351 398 537 1770", "structure_Å": "C -2.54 5.73 1.28; N -1.41 6.04 1.55; C 3.06 5.73 1.28; N 4.19 6.04 1.55; C -0.57 2.57 0.93; N -1.67 2.89 1.34; C 5.03 2.57 0.93; N 3.93 2.89 1.34"}}, {"copies": 6, "per_nm²": 5.2, "mean_of_all_copies_eV": {"rev-vdW-DF2": 2.12, "r²SCAN+rVV10": 2.28, "optB88-vdW": 2.03, "RPBE": 2.74}, "in_rev-vdW-DF2": {"copies_by_their_bonds": {"C to 1 Ni; N to 1 Si": 6}, "bonds_to_the_slab_Å": {"C–Ni": "1.83 to 1.84", "N–Si": "1.82 to 1.84"}, "to_the_nearest_other_copy_Å": "2.84 to 2.88", "mean_bader_charge_e": -0.92, "work_function_eV": 5.47, "largest_move_of_a_slab_atom_Å": 0.42, "the_last_copy's_wavenumbers_cm-1": "187 334 363 380 505 1806", "structure_Å": "C -0.09 3.38 1.33; N -1.20 3.79 1.56; C 8.60 0.60 1.30; N 9.75 0.89 1.53; C 5.27 8.05 1.22; N 4.11 8.26 1.45; C 3.00 0.60 1.30; N 4.15 0.89 1.53; C 5.51 3.38 1.33; N 4.40 3.79 1.56; C -0.33 8.05 1.22; N -1.49 8.26 1.45"}}, {"copies": 8, "per_nm²": 6.9, "each_further_copy_eV": {"rev-vdW-DF2": 2.72, "r²SCAN+rVV10": 3.02, "optB88-vdW": 2.64, "RPBE": 3.61, "range": "0.97 eV, 32% of their mean size (0.38 eV without RPBE)", "signs": "agree"}, "mean_of_all_copies_eV": {"rev-vdW-DF2": 2.27, "r²SCAN+rVV10": 2.46, "optB88-vdW": 2.19, "RPBE": 2.95}, "in_rev-vdW-DF2": {"copies_by_their_bonds": {"C to 1 Ni; N to 1 Si": 8}, "bonds_to_the_slab_Å": {"C–Ni": "1.83", "N–Si": "1.83"}, "to_the_nearest_other_copy_Å": "2.59", "mean_bader_charge_e": -0.89, "work_function_eV": 5.54, "largest_move_of_a_slab_atom_Å": 0.15, "the_last_copy's_wavenumbers_cm-1": "282 338 380 405 492 1863", "structure_Å": "C -0.13 8.43 1.23; N -1.28 8.71 1.43; C 5.47 3.28 1.23; N 4.32 3.55 1.43; C 5.47 8.43 1.23; N 4.32 8.71 1.43; C -0.13 3.28 1.23; N -1.28 3.55 1.43; C -2.68 5.85 1.24; N -1.53 6.13 1.44; C 2.92 0.70 1.24; N 4.07 0.97 1.44; C 2.92 5.85 1.24; N 4.07 6.13 1.44; C 8.52 0.70 1.24; N 9.67 0.97 1.43"}}, {"copies": 9, "per_nm²": 7.8, "each_further_copy_eV": {"rev-vdW-DF2": 3.8, "r²SCAN+rVV10": 4.07, "optB88-vdW": 3.59, "RPBE": 4.08, "range": "0.49 eV, 13% of their mean size (0.48 eV without RPBE)", "signs": "agree"}, "mean_of_all_copies_eV": {"rev-vdW-DF2": 2.44, "r²SCAN+rVV10": 2.64, "optB88-vdW": 2.34, "RPBE": 3.08}, "in_rev-vdW-DF2": {"copies_by_their_bonds": {"C to 1 Ni; N to 1 Si": 7, "C to 1 Ni": 1, "C to 1 Si": 1}, "bonds_to_the_slab_Å": {"C–Ni": "1.83 to 1.87", "C–Si": "1.87", "N–Si": "1.80 to 1.83"}, "to_the_nearest_other_copy_Å": "2.53 to 3.12", "mean_bader_charge_e": -0.81, "work_function_eV": 6.62, "largest_move_of_a_slab_atom_Å": 0.18, "the_last_copy_is_bonded": "C to 1 Ni; N to 1 Si", "the_last_copy's_wavenumbers_cm-1": "286 342 394 406 502 1866", "structure_Å": "C 1.92 6.09 1.62; N 1.96 6.57 2.70; C 5.42 3.21 1.24; N 4.29 3.56 1.46; C 5.42 8.35 1.14; N 4.27 8.59 1.39; C 5.03 5.94 1.87; N 5.20 5.93 3.02; C 8.54 0.64 1.25; N 9.69 0.91 1.43; C -0.14 3.23 1.24; N -1.29 3.51 1.43; C 2.90 0.69 1.21; N 4.04 0.96 1.44; C -0.19 8.45 1.21; N -1.34 8.69 1.42; C -2.63 5.83 1.17; N -1.48 6.10 1.41"}}, {"copies": 10, "per_nm²": 8.7, "each_further_copy_eV": {"rev-vdW-DF2": 4.07, "r²SCAN+rVV10": 4.47, "optB88-vdW": 3.82, "RPBE": 4.32, "range": "0.65 eV, 16% of their mean size (0.65 eV without RPBE)", "signs": "agree"}, "mean_of_all_copies_eV": {"rev-vdW-DF2": 2.6, "r²SCAN+rVV10": 2.82, "optB88-vdW": 2.49, "RPBE": 3.2}, "in_rev-vdW-DF2": {"copies_by_their_bonds": {"C to 1 Ni; N to 1 Si": 5, "C to 2 Ni": 2, "C to 2 Si; N to 1 Si": 1, "C to 1 Ni": 1, "C to 1 Si": 1}, "bonds_to_the_slab_Å": {"C–Ni": "1.83 to 2.35", "C–Si": "1.84 to 2.39", "N–Si": "1.80 to 1.88"}, "to_the_nearest_other_copy_Å": "2.64 to 3.03", "mean_bader_charge_e": -0.74, "work_function_eV": 7.38, "largest_move_of_a_slab_atom_Å": 0.26, "the_last_copy_is_bonded": "C to 1 Ni; N to 1 Si", "the_last_copy's_wavenumbers_cm-1": "272 342 391 401 516 1878", "structure_Å": "C -0.16 8.52 1.26; N -1.28 8.85 1.53; C -2.61 5.93 1.18; N -1.47 6.16 1.44; C 4.57 5.14 1.36; N 4.05 4.12 1.68; C -0.15 3.29 1.24; N -1.31 3.52 1.38; C 6.87 3.41 1.58; N 7.01 3.80 2.68; C 1.88 6.22 1.51; N 2.06 6.60 2.61; C 4.76 1.17 1.86; N 4.72 1.28 3.02; C 1.74 0.90 1.63; N 1.61 1.20 2.76; C 5.41 8.18 1.31; N 4.25 8.43 1.45; C 8.61 0.59 1.22; N 9.76 0.85 1.40"}}, {"copies": 12, "per_nm²": 10.4, "each_further_copy_eV": {"rev-vdW-DF2": 4.42, "r²SCAN+rVV10": 4.7, "optB88-vdW": 4.28, "RPBE": 5.02, "range": "0.74 eV, 16% of their mean size (0.42 eV without RPBE)", "signs": "agree"}, "mean_of_all_copies_eV": {"rev-vdW-DF2": 2.91, "r²SCAN+rVV10": 3.14, "optB88-vdW": 2.79, "RPBE": 3.51}, "in_rev-vdW-DF2": {"copies_by_their_bonds": {"C to 1 Ni; N to 1 Si": 4, "C to 2 Ni": 4, "C to 1 Si": 4}, "bonds_to_the_slab_Å": {"C–Ni": "1.82 to 2.26", "C–Si": "1.86", "N–Si": "1.77"}, "to_the_nearest_other_copy_Å": "2.53 to 2.80", "mean_bader_charge_e": -0.67, "work_function_eV": 8.3, "largest_move_of_a_slab_atom_Å": 0.18, "the_last_copy_is_bonded": "C to 1 Si", "the_last_copy's_wavenumbers_cm-1": "147 166 319 383 436 2166", "structure_Å": "C 5.29 3.17 1.16; N 4.16 3.45 1.41; C -0.31 8.33 1.16; N -1.44 8.61 1.41; C -0.31 3.17 1.16; N -1.44 3.45 1.41; C 5.29 8.33 1.16; N 4.16 8.61 1.41; C 2.01 6.23 1.40; N 2.06 6.99 2.30; C 2.01 1.07 1.41; N 2.06 1.83 2.31; C 7.61 6.23 1.40; N 7.66 7.00 2.30; C 7.61 1.07 1.40; N 7.66 1.84 2.30; C 10.39 0.71 1.82; N 10.38 0.64 2.98; C 4.80 5.87 1.82; N 4.79 5.79 2.98; C 4.80 0.71 1.82; N 4.79 0.64 2.98; C -0.81 5.87 1.82; N -0.82 5.80 2.98"}}, {"copies": 16, "per_nm²": 13.9, "mean_of_all_copies_eV": {"rev-vdW-DF2": 2.96, "r²SCAN+rVV10": 3.27, "optB88-vdW": 2.8, "RPBE": 3.54}, "in_rev-vdW-DF2": {"copies_by_their_bonds": {"C to 1 Si": 7, "C to 2 Ni and 1 Si; N to 1 Ni and 1 Si": 1, "C to 2 Ni and 1 Si; N to 1 Ni and 2 Si": 1, "C to 1 Ni and 1 Si; N to 1 Ni and 1 Si": 1, "C to 1 Ni and 2 Si; N to 1 Ni and 1 Si": 1, "C to 1 Ni and 1 Si": 1, "C to 1 Ni; N to 1 Si": 1, "C to 1 Ni and 1 Si; N to 2 Si": 1, "C to 2 Ni; N to 2 Si": 1, "C to 2 Ni and 1 Si; N to 2 Si": 1}, "bonds_to_the_slab_Å": {"C–Ni": "1.76 to 2.17", "C–Si": "1.82 to 2.32", "N–Ni": "1.95 to 2.06", "N–Si": "1.75 to 2.02"}, "to_the_nearest_other_copy_Å": "2.64 to 2.88", "copies_under_a_slab_atom": 2, "mean_bader_charge_e": -1.17, "work_function_eV": 8.33, "largest_move_of_a_slab_atom_Å": 1.49, "the_last_copy_is_bonded": "C to 1 Si", "the_last_copy's_wavenumbers_cm-1": "59 99 281 334 443 2192", "structure_Å": "C -2.00 6.09 0.32; N -2.68 7.15 0.73; C 9.91 1.23 -0.04; N 8.91 2.17 0.01; C 3.41 1.22 0.89; N 2.91 2.38 1.03; C 3.34 6.38 1.03; N 2.76 7.51 0.91; C 7.74 3.10 2.78; N 7.24 3.16 3.82; C 2.28 10.18 1.87; N 2.60 10.32 2.99; C -3.17 8.81 3.05; N -3.47 8.93 4.17; C 2.83 4.29 3.05; N 2.49 4.45 4.16; C 0.01 3.35 1.27; N -1.01 3.74 1.73; C 5.73 8.35 1.18; N 4.90 9.24 1.42; C 0.06 8.72 0.78; N -0.90 9.26 1.42; C 5.97 3.80 0.33; N 5.03 4.36 1.11; C -0.04 6.33 2.54; N -0.05 6.63 3.67; C 0.20 1.12 2.84; N 0.30 1.42 3.96; C 5.11 1.10 3.26; N 4.86 1.30 4.38; C 5.59 6.25 3.17; N 5.86 6.34 4.30"}}], "denser_layers": "With 17 copies PET-MAD's relaxations left no such layer: two copies came within bonding distance (26 starts); one of the slab's atoms left its site (6 starts). DFT didn't try that count. So the last row is where the search ended, and a real layer may saturate before or after it.", "unevenness": "In rev-vdW-DF2 these counts lie above patches of a thinner and a denser layer: 10 (0.55 eV a cell), 12 (2.08 eV a cell). Either the copies gather into islands, or the denser layer rebuilds the face, or the cell or the search missed a lower arrangement.", "whether_the_methods_agree_on_further_copies": {"margin_eV": 0.05, "on_each_member's_sign": {"agree": 5, "disagree": 0}, "on_each_pair's_order": {"agree": 10, "disagree": 0}}, "doubts": ["Some of these results are doubtful; see the notes after them."], "notes_on_the_results": {"doubts": ["With 4, 16 in the cell, atoms of the slab move by up to 1.5 Å, which the listed structures don't show. So those energies include a lifting of atoms or a rebuilding of the face, which wasn't searched for itself. They can lie several eV a cell above the lowest, so no further copy's energy is listed between such a row and the next."]}, "run_times": ["a search for a fragment's layers with the learned potential PET-MAD (120 atoms): 2,494 s on 16 vCPUs (AMD EPYC).", "anneals by molecular dynamics, and relaxations with a learned potential, and not DFT, 8 runs (82 to 112 atoms): 25 to 81 s each on one shared H100.", "relaxations with a learned potential, and not DFT, 8 runs (82 to 112 atoms): 1 to 2 s each on one shared H100.", "rev-vdW-DF2 relaxation of a slab in our DFT code, 31 runs (80 to 112 atoms): 40 to 586 s each on 16 vCPUs (AMD EPYC, Intel Xeon).", "rev-vdW-DF2 single point on a slab in our DFT code, with a search for lower electronic states, 10 runs (80 to 112 atoms): 38 to 1,080 s each on 16 vCPUs (AMD EPYC, Intel Xeon).", "r²SCAN+rVV10 single point on a slab in our DFT code, with a search for lower electronic states, 9 runs (80 to 112 atoms): 154 to 477 s each on 16 vCPUs (AMD EPYC, Intel Xeon).", "optB88-vdW single point on a slab in our DFT code, with a search for lower electronic states, 9 runs (80 to 112 atoms): 35 to 153 s each on 16 vCPUs (AMD EPYC, Intel Xeon).", "RPBE single point on a slab in our DFT code, with a search for lower electronic states, 9 runs (80 to 112 atoms): 28 to 239 s each on 16 vCPUs (AMD EPYC, Intel Xeon).", "rev-vdW-DF2 force constants of an adsorbate by finite differences in our DFT code, 8 runs (82 to 112 atoms): 227 to 1,287 s each on 16 vCPUs (AMD EPYC, Intel Xeon)."]}